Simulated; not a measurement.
{"film": "amorphous In–Ga–Zn oxide (In:Ga:Zn = 3:2:1)", "defect": "one H in an oxygen vacancy", "method": "Plane-wave PAW DFT in VASP 6.6.1, with the potentials In_d, Ga_d_GW, Zn, O and H, at 450 eV, in a periodic amorphous cell of about 72 metal atoms, made self-consistent at the one k-point (¼, ¼, ¼). Each run begins with a rough one in PBEsol, which in a charged cell gives a BRMIX warning, as it starts from neutral atoms. Every run is a single point at a structure that r²SCAN relaxed in our DFT code, in a cell that a learned potential had quenched. A defect's structure is a minimum from a search about one site. It needn't be the lowest there, nor its charge the stable one. The cell has one defect for about 100 O, and a uniform background cancels any charge. Its O are matched to the perfect film's by the least movement, which also names any vacant site, and a distance from the defect is from the nearest of that site and its H. r²SCAN and LAK are meta-GGAs, and HSE06 is a screened hybrid. A shift is a core electron's binding energy, as XPS sees it, less its element's mean in the perfect cell. An initial-state shift has no hole, and is that of the depth of r²SCAN's 1s level, for the metals too. A shift with the hole comes from the cost in total energy of taking an electron from one atom's O 1s, In 3d, Ga 2p or Zn 2p shell and out of the cell, while the valence electrons relax, without spin, and the atoms and the other core electrons are held. That cost less the 1s level's depth is set against its mean over eight O, or two atoms of that metal, drawn at random from the perfect cell, and the difference is added to the initial-state shift. A defect's cell is aligned with the perfect one on the levels of the half of the atoms that lie furthest from the defect. The atoms described are any hydroxyl's O, the nearest metal to any H on metal and, where electrons are trapped, the nearby metal or pair of metals whose spheres gain most s electrons in r²SCAN. Beside an H, those must also match the metals that hold the electrons in our DFT code. If that leaves no O or no metal, the most changed one is added, which is that within 4 Å whose 1s level the defect moves most, up or down. In, Ga and Zn count as bonded to O within 2.65, 2.35 and 2.5 Å, and to H within 2.45, 2.2 and 2.25, and H to O within 1.3.", "film's_making": "The film is modelled by 8 cubic, periodic and stoichiometric cells of 174 atoms, with no surface and no hydrogen of their own. A learned potential cooled each from a melt, at 10 K/ps from 1,900 to 700 K, at no pressure. r²SCAN relaxed the cells to zero pressure, though a cube keeps a shear stress of about 1 GPa, and aged them: it put a vacancy (neutral, and +2) or a proton at each O, or a hydride beside each metal atom, relaxed, undid that and relaxed again, and kept any form that was over 0.04 eV lower with no O–O or metal–metal bond. A wider search can still find lower ones. A sputtered or ALD film isn't made so, and its structure may differ.", "known_errors": "An initial-state shift can have the wrong sign beside a defect: in our first 450 or so defects, r²SCAN's hole added 0.4 to 1.0 eV at a hydroxyl, and took 0.3 to 1.0 eV from a metal with trapped electrons, 0.2 ± 0.1 from a hydride's metal and 0.1 ± 0.2 from an O beside a vacancy. Beside a charged defect that was alone, with no free carriers, the shifts would be roughly 0.2 eV higher for each positive charge and lower for each negative one, which can be 100% of them, and that isn't added. The few drawn atoms leave the zero of the shifts with a hole unsure by about 0.04 eV, or 8% of a shift of 0.5 eV. In five defects' cells, a cutoff of 600 eV or four k-points moved r²SCAN's shifts by at most 0.01 eV, or 2% of their mean size. Between gases, such shifts were within about 5% of those of PySCF with all electrons, though each metal had only two or three gases. No larger cell was tried, and no second code has repeated a film.", "lab_check": "Against hydroxyls' measured O 1s shifts in eight crystalline hydroxides and oxyhydroxides, r²SCAN's were 14% (0.16 eV) off on average, mostly too small, which passes our bar of 25%. LAK's and HSE06's were 12% off. In amorphous InGaZnO₄, ZnGa₂O₄ and ZnAl₂O₄, seven separations of O 1s from a metal's line, less the same in that metal's own oxide, were 92% (0.23 eV) off in r²SCAN, which misses that bar, though the sources themselves scatter by 0.1 to 0.3 eV. The shifts of metal–metal bonds in GaSe and InSe had the right sign and were 33% too small, but are too few for a test. No shift at a vacancy or a hydride was checked.", "series": "XPS shifts: single H atoms in oxygen vacancies in amorphous In–Ga–Zn oxide (In:Ga:Zn = 3:2:1)", "cell": {"name": "cell 8, site 126, from a later search", "atoms_with_no_defect": "In36 Ga24 Zn12 O102", "side_Å": 13.08, "film's_density_g/cm³": 6.15}, "charge": "−1", "hydrogen_is": "H on metal", "metals_about_the_vacant_site_in_the_perfect_film": "InGaZn", "atoms_within_4_Å_of_the_defect_or_described_below,_by_their_numbers_in_this_cell,_xyz_in_Å": "the vacant site: -0.43 -1.42 0.93; H 173: 0.00 0.00 0.00; Ga 56: -0.35 -0.21 -1.46; In 15: 0.49 -2.80 1.16; Ga 50: -1.65 -1.21 2.18; O 135: -2.15 0.46 1.39; O 171: 2.52 0.44 0.71; O 80: 1.24 -0.69 -2.46; O 118: -0.48 1.39 -2.44; O 131: 0.54 0.87 2.75; O 74: 1.72 -1.91 2.91; O 75: -1.56 -1.41 -2.10; O 147: -1.34 -3.04 3.34; O 93: -3.37 -1.86 1.80; O 151: 2.29 -2.46 -0.18; In 19: 2.87 -0.51 -1.10; Ga 36: 2.04 -0.10 2.37; Zn 68: 0.48 2.79 -1.53; O 141: 1.09 3.04 0.23; O 170: -1.51 -0.56 3.99; In 2: 0.36 2.85 2.11; O 97: 0.59 -4.75 -0.04; In 27: 0.30 -2.27 4.47; In 11: -3.96 -0.11 0.51; O 158: -3.31 1.14 -1.43; O 120: 0.67 -4.64 2.71; O 99: -1.70 -4.09 -1.53", "about_this_form": ["The perfect film here is a lower form of the cell, to which the search for this defect led, though the drawn atoms are the first form's.", "Its H is bonded as at charge +1, and metals nearby trap the two further electrons. Except in Ga-rich films with no In, such forms nearly always lie over their site's form at +1 in HSE06, even with the Fermi level at the conduction edge.", "The film doesn't go back once this defect is undone, so its changes include a lasting rearrangement."], "atoms": [{"line": "O 1s of atom 80", "is": "the most changed O within 4 Å", "neighbours_(and_how_many_O_each_metal_has)": "Ga at 1.90 Å (4 O), Ga at 1.94 Å (3 O), Zn at 2.09 Å (4 O), In at 2.12 Å (6 O)", "from_the_defect_Å": 2.84, "in_the_perfect_film": "Ga at 1.83 Å (4 O), Ga at 1.83 Å (4 O), In at 2.05 Å (6 O)", "moved_from_there_Å": 0.31, "initial-state_shift_in_r²SCAN_eV": 0.7, "of_which_the_change_from_the_perfect_film_eV": 0.88, "shift_with_the_hole_eV": {"r²SCAN": 0.76, "LAK": 0.76, "HSE06": 0.77}}, {"line": "Ga 2p of atom 56", "is": "the nearest metal to an H on metal", "neighbours": "O at 1.82, 1.88 and 1.94 Å; H at 1.52 Å; nearest metal Zn at 2.77 Å", "from_the_defect_Å": 1.52, "in_the_perfect_film": "O at 1.81, 1.83, 1.84 and 1.85 Å; nearest metal Ga at 3.01 Å", "moved_from_there_Å": 1.46, "initial-state_shift_in_r²SCAN_eV": 0.12, "of_which_the_change_from_the_perfect_film_eV": 0.49, "shift_with_the_hole_eV": {"r²SCAN": 0.05, "LAK": 0.02, "HSE06": 0.01}}, {"line": "In 3d of atom 15", "is": "a metal with a share of the trapped electrons", "neighbours": "O at 2.27, 2.29, 2.31 and 2.42 Å; nearest metal Ga at 2.85 Å", "from_the_defect_Å": 1.67, "in_the_perfect_film": "O at 2.05, 2.16, 2.18, 2.21, 2.21 and 2.63 Å; nearest metal Ga at 3.11 Å", "moved_from_there_Å": 0.4, "s_electrons_gained_in_r²SCAN": 0.21, "initial-state_shift_in_r²SCAN_eV": 0.45, "of_which_the_change_from_the_perfect_film_eV": 0.19, "shift_with_the_hole_eV": {"r²SCAN": -0.14, "LAK": -0.1, "HSE06": -0.17}}, {"line": "Ga 2p of atom 50", "is": "a metal with a share of the trapped electrons", "neighbours": "O at 1.88, 1.92, 1.93 and 2.19 Å; nearest metal In at 2.85 Å", "from_the_defect_Å": 1.76, "in_the_perfect_film": "O at 1.85, 1.86, 1.90, 1.99 and 2.10 Å; nearest metal Zn at 2.92 Å", "moved_from_there_Å": 0.12, "s_electrons_gained_in_r²SCAN": 0.05, "initial-state_shift_in_r²SCAN_eV": 0.09, "of_which_the_change_from_the_perfect_film_eV": 0.26, "shift_with_the_hole_eV": {"r²SCAN": -0.49, "LAK": -0.53, "HSE06": -0.51}}], "other_atoms_within_4_Å": {"columns": "the atom (and its neighbours), its distance from the defect in Å, its initial-state shift in r²SCAN, and the change in that from the perfect film, in eV", "rows": ["O 135 (In2Ga, was In2GaZn) 2.59 -0.37 -0.40", "O 171 (In2Ga, was In2GaZn) 2.65 -0.54 -0.56", "O 118 (InGaZn2, was GaZn2) 2.85 0.09 0.38", "O 131 (In2Ga) 2.93 -0.38 -0.20", "O 74 (In3Ga) 2.96 0.29 -0.25", "O 75 (InGa2) 2.97 0.17 0.26", "O 147 (InGa2, was In2Ga2) 3.04 -0.39 -0.36", "O 93 (InGa2) 3.09 -0.55 -0.20", "O 151 (In2Ga2) 3.11 -0.11 0.02", "In 19 (6 O) 3.11 -0.06 0.12", "Ga 36 (4 O) 3.13 -0.43 -0.30", "Zn 68 (4 O) 3.21 -0.49 -0.79", "O 141 (In2Zn) 3.23 -0.42 0.16", "O 170 (In2Ga2) 3.36 0.07 -0.25", "In 2 (6 O) 3.57 0.07 0.06", "O 97 (In2Ga2) 3.61 0.37 -0.11", "In 27 (6 O) 3.72 0.05 -0.03", "In 11 (6 O) 3.78 -0.05 -0.08", "O 158 (In4) 3.78 -0.45 0.08", "O 120 (In3Ga) 3.84 0.00 -0.24", "O 99 (InGa2) 3.84 0.22 0.03"]}, "initial-state_shifts_in_r²SCAN_of_the_cell's_101_O": {"mean_change_from_the_perfect_film_of_the_16_within_4_Å_eV": -0.05, "greatest_eV": {"here": 1.25, "at_the_same_sites_in_the_perfect_film": 1.27}, "number_over_+0.8_eV": {"here": 1, "at_the_same_sites_in_the_perfect_film": 2}}, "rough_addition_to_the_shifts_beside_the_defect_if_it_were_alone,_with_no_background_or_free_carriers,_as_a_point_charge_in_the_film's_calculated_static_permittivity_eV": -0.18, "mean_seconds_for_one_hole_on_16_vCPUs,_with_the_last_two_starting_from_r²SCAN's_orbitals": {"the start in PBEsol": 303, "r²SCAN": 502, "LAK": 602, "HSE06": 3107}, "run_times": ["r²SCAN ground state, with core levels and field gradients, in VASP, 2 runs (174 atoms): 708 to 1,068 s each on 16 vCPUs (AMD EPYC, Intel Xeon).", "single points with a core hole in r²SCAN, then LAK, then HSE06, in VASP, 4 runs (174 atoms): 4,136 to 5,080 s each on 16 vCPUs (AMD EPYC, Intel Xeon).", "LAK ground state, with core levels and field gradients, in VASP (174 atoms): 1,175 s on 16 vCPUs (AMD EPYC).", "HSE06 ground state, with core levels and field gradients, in VASP (174 atoms): 3,699 s on 16 vCPUs (AMD EPYC)."]}